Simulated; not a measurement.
{"formula": "Rb3CdPu2O9", "space_group": "Cm", "property": "band gap", "method": {"name": "HSE06, without phonons or spin–orbit coupling", "program": "dft", "known_error": "We have no test on such magnets, and in our tests on four magnetic dioxides of actinides HSE06 missed the measured gap by 0.3 eV on average."}, "notes": ["Whether the gap is direct is judged in the zone of the magnetic cell, which is twice as large as the crystal's primitive cell and folds its bands.", "HSE06 with spin–orbit coupling isn't set up here for magnets.", "Spin–orbit coupling, which is left out, splits a partly filled f shell, and may change this gap markedly.", "The remaining notes are on the crystal's structure and ground state.", "A partly filled 5f shell has several states in r²SCAN, and a calculation can end in one that is up to 0.1 eV per atom above the lowest, with another gap and another ranking of the magnetic orders. An order of the 5f electrons can distort a crystal far more here than it really does: in our tests it strained a cubic one by 3.5%.", "r²SCAN puts the filled 5f levels of plutonium too high and the empty ones too low, so the real gap may be much wider than r²SCAN's, as it was by 1.5 to 2 eV in our tests of three dioxides.", "r²SCAN can choose the wrong magnetic order, or give one to a crystal that really has none."], "caution": "The crystal's structure or ground state is in some doubt; see the notes after the results.", "values": {"band_gap_eV": 2.38, "gap_type": "indirect, but nearly direct", "least_direct_gap_eV": 2.4, "band_gap_with_spin_orbit_eV": null}, "structure": {"cell": {"a": 10.497, "b": 6.042, "c": 7.439, "beta": 90.56}, "sites": [["Rb", "2a", 0, 0, 0], ["Rb", "2a", 0.3314, 0, 0.656], ["Rb", "2a", 0.6647, 0, 0.3424], ["Cd", "2a", 0.0023, 0, 0.4963], ["Pu", "2a", 0.33, 0, 0.167], ["Pu", "2a", 0.6663, 0, 0.8344], ["O", "2a", 0.1699, 0, 0.3158], ["O", "2a", 0.5169, 0, 0.9912], ["O", "2a", 0.8148, 0, 0.6858], ["O", "4b", 0.087, 0.2683, 0.6837], ["O", "4b", 0.253, 0.2492, 0.9975], ["O", "4b", 0.4062, 0.231, 0.3163]], "relaxed_in": "r²SCAN", "starting_structure": "a calculated one from the Alexandria database"}, "ground_state": {"method": "r²SCAN", "program": "dft", "energy_above_hull_meV_per_atom": 44, "band_gap_eV": 0.72, "band_gap_with_spin_orbit_eV": 0.56, "magnetic_order": "antiferromagnetic"}, "notes_on_the_results": {"notes": ["The remaining notes are on the crystal's structure and ground state.", "The crystal's relaxation began in space group P-3m1 with 15 atoms in the primitive cell, and didn't keep that symmetry.", "The ground state's moments on plutonium are the spins alone, without the orbital moments that spin–orbit coupling brings. The real moments on plutonium, and their order, may be quite different, or they may vanish.", "The ground state's band edges weren't searched for again with spin–orbit coupling, so its gap with that may be too wide."]}, "run_times": {"this_property": ["HSE06 single point with band energies (30 atoms, 24 k-points, bands at 4 k-points, spin-polarised): 39 min on 16 vCPUs (Intel Xeon).", "PBEsol+U single point, 2 runs (30 atoms, 9 k-points, spin-polarised): 71 to 77 s each on 4 vCPUs (Intel Xeon).", "PBEsol+U search for the lowest filling of the orbitals (30 atoms, 9 k-points, spin-polarised, light settings): 12 min on 4 vCPUs (Intel Xeon).", "HSE06 single point (30 atoms, 24 k-points, spin-polarised): 24 min on 16 vCPUs (Intel Xeon).", "Together these used 18 vCPU-hours."]}}